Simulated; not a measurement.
{"step": "SiHCH2CHCH2* → SiCH2CHCH2* + H*", "face": "MnP-type RhSi(011)", "about": "Part of a network of reactions for the thermal atomic layer deposition of RhSi on itself. The slab was cut from the crystal at rev-vdW-DF2's lattice (a = 5.570, b = 3.107, c = 6.393 Å), and is 7.0 Å thick, with its lowest 50% of atoms held and Si outermost. In rev-vdW-DF2 it had the lowest surface energy of 38 endings of 9 low-index faces that aren't polar, each in its smallest cell, at chemical potentials midway between those of the film's equilibria with its two neighbouring solids. In rev-vdW-DF2's tests of this slab with Cl, CO and an adatom, a finer k-mesh than the energies' moved an energy of adsorption by up to 0.02 eV (1.2%), and more held layers by 0.05 eV (3.8%), where the percentages are of those energies' mean size. The film is taken to be this form of the crystal, though it may grow in another, or be amorphous.", "method": "Plane-wave PAW DFT in our DFT code. rev-vdW-DF2 made the structures and vibrations, from starts that learned potentials proposed, and r²SCAN+rVV10, optB88-vdW and RPBE are single points on those structures. optB88-vdW is close kin to rev-vdW-DF2, so their agreement shows little, and RPBE has no dispersion, so it binds large fragments too weakly. A star marks what is adsorbed. Each fragment is alone in its cell on a clean face, where a film that grows is crowded and rough. Energies are electronic, with no zero-point energy unless they say so. The slab is Rh48Si48, with its lowest 48 atoms held, in a cell of 1.58 nm² by 25 Å, with a dipole correction. Its k-mesh is 2×2 shifted for structures and 2×2 shifted for energies, which are extrapolated from a Gaussian smearing of 0.2 eV. Each energy had a search for lower electronic states. rev-vdW-DF2's also tested for a magnet, and the other methods have spin only where it found one. Wavenumbers are with the slab held still, so by the reduced mass the stretch of a bond to one of its atoms is too low, by up to about half where that atom is much the lighter. Reactants and products are each at their lowest found, and apart, from runs that aren't among those timed here. Atoms count as bonded within 1.22 times the sum of their covalent radii plus 0.1 Å, and hollows of different stacking aren't told apart.", "search": "The learned potential PET-MAD began 18 scans and 40 guesses with the bonds half made, and refined the lowest, which it also tried at 24 other places. Another learned potential climbed from 32 copies of the lowest tops. DFT tried 3 of the lowest paths, and a lower one may exist. Moves between sites and conformers are taken to be faster than the step. One calculator jumped between all these structures, which is the likely cause of any warning on its trajectory's energy.", "known_errors": ["Against 15 barriers of small molecules on Ru, Rh, Ir and NiAl, derived from measurements (three are those of functionals that match molecular beams, one of them RPBE), the mean absolute error was 0.41 eV (46% of the mean size) in rev-vdW-DF2, 0.50 (55%) in r²SCAN+rVV10, 0.35 (39%) in optB88-vdW and 0.16 (18%) in RPBE. On average rev-vdW-DF2 put the 7 from the gas 0.56 eV (77%) too low, the 5 splittings on the surface 0.29 eV (31%) too low and the 3 recombinations 0.28 eV (22%) too high. In rev-vdW-DF2, 29 differences between them of over 0.2 eV (0.87 on average) were 58% off, and 86% had the right sign. So rev-vdW-DF2 missed our pass mark (0.2 eV and 25%, with differences under 50% off and 85% right in sign). RPBE met it. Trends between faces are barely tested. No measured case had a halogen, a precursor or a large ligand, or was on Mo or a silicide.", "A random 162 steps were searched again on PET-MAD alone, about three times as hard and from another seed. In rev-vdW-DF2 its top was over 0.1 eV lower (about 14% of a typical barrier) in 24, and that much higher in 11. Only 10 of the lower ones were converged saddles that lead to the products, and those were at most 0.5 eV lower.", "As a test of the program alone, VASP made r²SCAN+rVV10 single points on the same structures for 1099 steps of smaller fragments without spin. Its barriers differed from our DFT code's by a mean 0.004 eV (0.6% of their mean size), and by at most 0.03."], "outcome": "The top is a saddle that was converged on DFT's forces, with a negative curvature along its mode. DFT relaxations from its two sides gave the structures before and after it. Those could stop at 0.05 eV/Å, so either may be a shelf and no true minimum.", "top_above_the_reactants_eV": {"rev-vdW-DF2": 0.46, "r²SCAN+rVV10": 0.49, "optB88-vdW": 0.5, "RPBE": 0.25, "range": "0.25 eV, 59% of their mean size (0.04 eV without RPBE)"}, "reaction_energy_eV": {"rev-vdW-DF2": 0.09, "r²SCAN+rVV10": 0.11, "optB88-vdW": 0.08, "RPBE": -0.18, "range": "0.29 eV, 252% of their mean size (0.03 eV without RPBE)", "signs": "differ, but only by RPBE's"}, "rates": {"about": "By transition-state theory, at kT/h over the highest in free energy of the top and the two sides, with no tunnelling, diffusion or count of equivalent paths. Where two fragments meet, a constant is per site, and is to be multiplied by both coverages. The adsorbate's atoms vibrate harmonically on a rigid slab, with imaginary modes and those under 50 cm⁻¹ raised to that, which understates the entropy of what is loosely bound.", "°C": [200, 300, 400], "forward": {"rev-vdW-DF2_zero_point_change_to_the_top_eV": -0.07, "rev-vdW-DF2_prefactor_over_the_top_at_300_°C_per_s": "2.5e+13", "log10_rate_constant_per_s": {"rev-vdW-DF2": [9.2, 10.0, 10.6], "r²SCAN+rVV10": [8.9, 9.7, 10.3], "optB88-vdW": [8.7, 9.6, 10.2], "RPBE": [11.4, 11.8, 12.1], "range": [2.7, 2.2, 1.9], "range_without_RPBE": [0.5, 0.4, 0.4]}}, "backward": {"rev-vdW-DF2_zero_point_change_to_the_top_eV": -0.04, "rev-vdW-DF2_prefactor_over_the_top_at_300_°C_per_s": "2.1e+12", "log10_rate_constant_per_s": {"rev-vdW-DF2": [8.9, 9.5, 9.9], "r²SCAN+rVV10": [8.8, 9.4, 9.8], "optB88-vdW": [8.3, 9.0, 9.5], "RPBE": [8.1, 8.9, 9.4], "range": [0.8, 0.6, 0.5], "range_without_RPBE": [0.6, 0.5, 0.4]}}}, "in_rev-vdW-DF2": {"apart": {"SiHCH2CHCH2*": "C to 1 Si (×2); Si to 2 Rh", "SiCH2CHCH2*": "C to 1 Si; Si to 3 Rh and 2 Si", "H*": "H to 1 Si"}, "along_the_path": {"before": {"eV_against_the_top_on_the_structures_mesh": -0.05, "parting_Si9–H10_Å": 1.52, "bonded": "C to 1 Si; Si to 2 Rh and 1 Si"}, "top": {"eV_against_the_top_on_the_structures_mesh": 0.0, "parting_Si9–H10_Å": 1.73, "bonded": "C to 1 Si; Si to 3 Rh and 2 Si; H to 1 Si"}, "after": {"eV_against_the_top_on_the_structures_mesh": -0.26, "parting_Si9–H10_Å": 2.95, "bonded": "C to 1 Si; Si to 3 Rh and 2 Si; H to 1 Si"}}, "at_the_top": {"bonds_to_the_slab_Å": {"C1–Si(s)": [2.07], "Si9–Rh(s)": [2.38, 2.49, 2.7], "Si9–Si(s)": [2.55, 2.73], "H10–Si(s)": [1.73]}, "own_bonds_Å": {"C1–C4": 1.42, "C4–C6": 1.42, "C6–Si9": 2.07, "Si9–H10": 1.73}, "bader_charge_e": -0.13, "bader_charges_e": {"C1": -0.43, "C4": -0.01, "C6": -0.42, "Si9": 1.13}, "work_function_eV": {"clean": 4.84, "with_it": 4.27}, "d_band_centre_of_the_bonded_atoms_when_clean_eV": -2.07, "largest_move_of_a_slab_atom_Å": 0.25, "wavenumbers_cm-1": "93 95 133 185 208 265 297 344 410 443 539 675 745 757 883 903 976 981 987 1208 1212 1259 1363 1428 1468 2983 2988 3045 3065 3073", "structure_Å": "C1 0.00 0.00 2.31; H2 0.67 -0.86 2.45; H3 0.46 0.96 2.56; C4 -1.35 -0.19 2.71; H5 -1.74 -1.21 2.68; C6 -2.29 0.87 2.88; H7 -1.88 1.83 3.23; H8 -3.23 0.60 3.36; Si9 -2.85 1.37 0.95; H10 -3.91 2.59 1.54; Si(s) -0.11 0.05 0.24; Si(s) -3.11 1.97 -1.51; Rh(s) -2.44 -0.30 -0.70; Rh(s) -5.01 0.74 -0.53; Rh(s) -0.95 2.22 -0.42; Si(s) -4.82 3.08 0.16"}}, "doubts": ["Some of these results are doubtful; see the notes after them."], "notes_on_the_results": {"doubts": ["On a rigid slab the saddle has no imaginary mode, so its lowest one is left out of the rates."]}, "run_times": ["a search for a fragment's poses with the learned potential PET-MAD (106 atoms): 572 s on 16 vCPUs (AMD EPYC).", "a search for a step's saddles with the learned potential PET-MAD (106 atoms): 945 s on 16 vCPUs (Intel Xeon).", "rev-vdW-DF2 search for a saddle and its ends in our DFT code, with the learned potential PET-MAD choosing the steps, 2 runs (106 atoms): 463 to 2,395 s each on 16 vCPUs (AMD EPYC, Intel Xeon).", "rev-vdW-DF2 relaxation of a slab in our DFT code (96 atoms): 34 s on 16 vCPUs (AMD EPYC).", "rev-vdW-DF2 single point on a slab in our DFT code, with a search for lower electronic states, 3 runs (96 to 106 atoms): 30 to 240 s each on 16 vCPUs (AMD EPYC).", "r²SCAN+rVV10 single point on a slab in our DFT code, with a search for lower electronic states, 2 runs (96 to 106 atoms): 138 to 216 s each on 16 vCPUs (AMD EPYC).", "optB88-vdW single point on a slab in our DFT code, with a search for lower electronic states, 2 runs (96 to 106 atoms): 26 to 57 s each on 16 vCPUs (AMD EPYC).", "RPBE single point on a slab in our DFT code, with a search for lower electronic states, 2 runs (96 to 106 atoms): 19 to 34 s each on 16 vCPUs (AMD EPYC).", "searches for saddles and their ends with a learned potential, and not DFT (106 atoms): 30 s on one shared H100.", "rev-vdW-DF2 force constants of an adsorbate by finite differences in our DFT code, 2 runs (106 atoms): 682 to 847 s each on 16 vCPUs (AMD EPYC, Intel Xeon)."]}